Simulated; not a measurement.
{"formula": "Y4V2Zn3C3", "space_group": "C2/c", "property": "Bader charges", "method": {"name": "r²SCAN, with Bader's analysis of the density", "program": "our DFT code", "known_error": "In our tests on over 100 crystals, our DFT code's and VASP's mean charges of an element differed by 0.01 e in the median, and by about 0.3 e at most, in perchlorates, where our DFT code's match a calculation with all the electrons."}, "notes": ["Sites are numbered by element in the order of the structure's list, and are given only where an element's atoms differ by 0.05 e or more.", "A Bader charge is not an oxidation state: in a salt it's usually smaller, and in an alloy it also counts how the atoms share the space.", "Our own script averages the atoms' charges, and gives any maximum of the density on a bond between two like atoms of a non-metal or metalloid to those atoms.", "Electrons between the atoms, as in an electride, count as an atom's unless the density has a maximum there."], "structure": {"cell": {"a": 10.127, "b": 5.889, "c": 14.219, "beta": 105.54}, "sites": [["Y", "8f", 0.1246, 0.0673, 0.1069], ["Y", "8f", 0.2026, 0.0909, 0.3932], ["V", "8f", 0.0676, 0.4083, 0.9371], ["Zn", "4e", 0, 0.8192, 0.25], ["Zn", "8f", 0.1163, 0.462, 0.243], ["C", "4c", 0.25, 0.25, 0], ["C", "8f", 0.0696, 0.2901, 0.4997]], "relaxed_in": "r²SCAN", "starting_structure": "a calculated one from the Open Quantum Materials Database"}, "values": {"mean_charges_e": {"Y": 1.64, "V": 1.2, "Zn": -0.99, "C": -1.99}, "charges_of_unlike_sites_e": {"Zn1": -1.05, "Zn2": -0.96, "C1": -2.06, "C2": -1.96}, "mean_basin_volumes_Å3": {"Y": 15.5, "V": 11.2, "Zn": 23.9, "C": 16.0}}, "ground_state": {"method": "r²SCAN", "program": "our DFT code", "energy_above_hull_meV_per_atom": 92, "magnetic_order": "none"}, "run_times": {"this_property": ["Our DFT code, r²SCAN single point with Bader charges (24 atoms, 243 k-points): 56 s on 16 vCPUs (Intel Xeon)."]}}